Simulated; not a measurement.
{"formula": "Cs4HCl2F", "space_group": "P2/m", "property": "electric field gradients and quadrupole couplings", "method": {"name": "r²SCAN+rVV10", "program": "dft", "known_error": "In our tests on 74 crystals, 83 quadrupole couplings of various elements lay typically 10% from the measured ones, and within 25% four times in five, though small ones can be far off."}, "notes": ["The gradients are for atoms at rest. Vzz is the tensor's principal value of largest size. A coupling is the size of eQVzz/h, for the isotope's tabulated quadrupole moment Q (Stone, IAEA, INDC(NDS)-0833, 2021). A site's number counts its element's sites in the structure's order.", "Our tests had no ²H.", "The remaining notes are on the crystal's structure and ground state.", "The gap in r²SCAN+rVV10 is typically 20 to 30% too narrow, by our tests."], "structure": {"cell": {"a": 7.907, "b": 4.56, "c": 8.045, "beta": 109.05}, "sites": [["Cs", "2m", 0.2688, 0, 0.7865], ["Cs", "2n", 0.2466, 0.5, 0.2152], ["H", "1a", 0, 0, 0], ["Cl", "1f", 0, 0.5, 0.5], ["Cl", "1g", 0.5, 0, 0.5], ["F", "1e", 0.5, 0.5, 0]], "relaxed_in": "r²SCAN+rVV10", "starting_structure": "a calculated one from the Alexandria database"}, "values": {"sites": {"Cs1": {"Vzz_1e21_V_per_m2": 0.181, "asymmetry": 0.12, "isotope": "133Cs", "quadrupole_coupling_size_MHz": 0.015, "highest_NQR_line_MHz": 0.003}, "Cs2": {"Vzz_1e21_V_per_m2": 0.4, "asymmetry": 0.39, "isotope": "133Cs", "quadrupole_coupling_size_MHz": 0.033, "highest_NQR_line_MHz": 0.007}, "H": {"Vzz_1e21_V_per_m2": -0.026, "asymmetry": 0.27, "isotope": "2H", "quadrupole_coupling_size_MHz": 0.0018, "highest_NQR_line_MHz": 0.0015}, "Cl1": {"Vzz_1e21_V_per_m2": 0.66, "asymmetry": 0.44, "Vzz_axis": "at 50° to its shortest bond (to Cs)", "isotope": "35Cl", "quadrupole_coupling_size_MHz": 1.3, "highest_NQR_line_MHz": 0.669}, "Cl2": {"Vzz_1e21_V_per_m2": 0.58, "asymmetry": 0.36, "Vzz_axis": "at 48° to its shortest bond (to Cs)", "isotope": "35Cl", "quadrupole_coupling_size_MHz": 1.14, "highest_NQR_line_MHz": 0.582}, "F": {"Vzz_1e21_V_per_m2": 0.131, "asymmetry": 0.66}}}, "ground_state": {"method": "r²SCAN+rVV10", "program": "dft", "energy_above_hull_meV_per_atom": 39, "magnetic_order": "none"}, "notes_on_the_results": {"notes": ["By Löwdin's projections, Cl1's p orbital along the axis of Vzz holds 1.81 electrons, and the two across it 1.83 each on average; Cl2's p orbital along the axis of Vzz holds 1.80 electrons, and the two across it 1.82 each on average. These counts move charge from anions to cations, so they compare only between sites with like neighbours, and to about 0.03 electron. In our tests an imbalance of under 0.2 electron followed the gradient poorly."]}, "run_times": {"this_property": ["r²SCAN+rVV10 single point with electric field gradients (8 atoms, 128 k-points): 23 s on 4 vCPUs (Intel Xeon).", "r²SCAN+rVV10 single point (8 atoms, 128 k-points): 24 s on 4 vCPUs (Intel Xeon).", "Together these used 3.1 vCPU-minutes."]}}